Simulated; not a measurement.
{"formula": "Rb2Ga4O7", "space_group": "P-31m", "property": "band gap", "method": {"name": "HSE06, without phonons or spin–orbit coupling, but for the values that name the coupling", "program": "dft", "known_error": "In our tests on crystals other than halides to which it gave 4 to 6 eV, HSE06 missed 14 measured band gaps by 0.4 eV on average, nearly always too narrow, and 28 edges of absorption by as much, either way."}, "values": {"band_gap_eV": 4.74, "gap_type": "direct", "valence_top_at": "Γ", "conduction_bottom_at": "Γ", "least_direct_gap_eV": 4.74, "band_gap_with_spin_orbit_eV": 4.73}, "structure": {"cell": {"a": 5.177, "c": 6.901}, "sites": [["Rb", "2c", "1/3", "2/3", 0], ["Ga", "2d", "1/3", "2/3", 0.5], ["Ga", "2e", 0, 0, 0.272], ["O", "1a", 0, 0, 0], ["O", "6k", 0.3486, 0, 0.3416]], "relaxed_in": "r²SCAN", "starting_structure": "a calculated one, made by putting other elements into a structure from the Materials Project or the Crystallography Open Database and relaxing it with the learned potential PET-OMat"}, "ground_state": {"method": "r²SCAN", "program": "dft", "energy_above_hull_meV_per_atom": 30, "band_gap_eV": 3.67, "magnetic_order": "none"}, "notes_on_the_results": {"notes": ["The gap with spin–orbit coupling is HSE06's, less the 0.01 eV that the coupling takes from the gap in r²SCAN on this structure."]}, "run_times": {"this_property": ["HSE06 single point with band energies (13 atoms, 48 k-points, bands at 2 k-points): 10 s on 16 vCPUs (AMD EPYC).", "r²SCAN+SOC single point with band energies (13 atoms, 81 k-points, with a search for the band edges over many further k-points): 8 s on 16 vCPUs (Intel Xeon).", "Together these used 4.8 vCPU-minutes.", "Of these, the runs added for a study of the band edges with spin–orbit coupling (methods run: r²SCAN+SOC) used 2.1 vCPU-minutes.", "A calculation may also rest on runs that weren't added for it."]}}